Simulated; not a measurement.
{"formula": "La4GeAsN", "space_group": "Cmcm", "property": "electric field gradients and quadrupole couplings", "method": {"name": "r²SCAN+rVV10", "program": "dft", "known_error": "In our tests on 74 crystals, none a known magnet or with a U, 83 quadrupole couplings lay typically 10% from the measured ones, but small ones can be far off, and in four salts with nearly degenerate d orbitals Fe's Mössbauer splittings were mostly 1.6 to 3 times too large."}, "notes": ["The gradients are for atoms at rest. Vzz is the tensor's principal value of largest size. A coupling is the size of eQVzz/h, for the isotope's tabulated quadrupole moment Q (Stone, IAEA, INDC(NDS)-0833, 2021). A site's number counts its element's sites in the structure's order.", "The gradients are those of the magnetic state, whose order, uneven filling of the orbitals or slight distortion can give a site a gradient or an asymmetry that the structure's symmetry forbids. Where it makes a site's atoms differ, the largest is given. An NQR line leaves out the hyperfine field of that order, which would split it.", "The remaining notes are on the crystal's structure and ground state.", "r²SCAN+rVV10 can give a metal moments that are too large, or that the real one lacks, and can choose the wrong order."], "caution": "Some of these results are doubtful; see the notes after them.", "structure": {"cell": {"a": 6.803, "b": 16.315, "c": 6.816}, "sites": [["La", "4c", 0, 0.0751, 0.25], ["La", "4c", 0, 0.4249, 0.25], ["La", "8d", 0.25, 0.25, 0], ["Ge", "4c", 0, 0.8856, 0.25], ["As", "4c", 0, 0.6132, 0.25], ["N", "4c", 0, 0.2263, 0.25]], "relaxed_in": "r²SCAN+rVV10", "starting_structure": "a calculated one from the Alexandria database"}, "values": {"sites": {"La1": {"Vzz_1e21_V_per_m2": -19.7, "asymmetry": 0.3, "isotope": "139La", "quadrupole_coupling_size_MHz": 98.0, "highest_NQR_line_MHz": 20.8}, "La2": {"Vzz_1e21_V_per_m2": -4.04, "asymmetry": 0.9, "isotope": "139La", "quadrupole_coupling_size_MHz": 20.1, "highest_NQR_line_MHz": 3.94}, "La3": {"Vzz_1e21_V_per_m2": -32.6, "asymmetry": 0.27, "isotope": "139La", "quadrupole_coupling_size_MHz": 162, "highest_NQR_line_MHz": 34.5}, "Ge": {"Vzz_1e21_V_per_m2": -4.62, "asymmetry": 0.29, "isotope": "73Ge", "quadrupole_coupling_size_MHz": 21.9, "highest_NQR_line_MHz": 3.62}, "As": {"Vzz_1e21_V_per_m2": -5.9, "asymmetry": 0.55, "Vzz_axis": "along b (towards a neighbouring La)", "isotope": "75As", "quadrupole_coupling_size_MHz": 44.4, "highest_NQR_line_MHz": 23.3}, "N": {"Vzz_1e21_V_per_m2": 3.76, "asymmetry": 0.02, "isotope": "14N", "quadrupole_coupling_size_MHz": 1.86, "highest_NQR_line_MHz": 1.4}}}, "ground_state": {"method": "r²SCAN+rVV10", "program": "dft", "energy_above_hull_meV_per_atom": 107, "magnetic_order": "ferromagnetic"}, "notes_on_the_results": {"notes": ["By Löwdin's projections, As's p orbital along the axis of Vzz holds 1.33 electrons, and the two across it 1.30 each on average. These counts move charge from anions to cations, so they compare only between sites with like neighbours, and to about 0.03 electron. In our tests an imbalance of under 0.2 electron followed the gradient poorly.", "At La1, La2, La3, Ge and N, a coarser mesh of k-points may change the gradient by up to a quarter, or by 0.04 × 10²¹ V/m² where it is small.", "Where the asymmetry is near 1, Vzz's sign and axis say little.", "The remaining notes are on the crystal's structure and ground state.", "The crystal's relaxation moved far from the starting structure."]}, "run_times": {"this_property": ["r²SCAN+rVV10 single point with electric field gradients, 2 runs (14 atoms, spin-polarised): 84 s (270 k-points) and 3.0 min (480 k-points) on 16 vCPUs (Intel Xeon).", "r²SCAN+rVV10 single point (14 atoms, 300 k-points, spin-polarised): 73 s on 16 vCPUs (Intel Xeon).", "Together these used 89 vCPU-minutes."]}}